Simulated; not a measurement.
{"title": "First ligand exchange, on hydroxylated monoclinic HfO₂(-111), with 2.3 terminal OH and 2.3 bridging OH per nm²: Ti(OiPr)₄ binds at O–H and loses OiPr as iPrOH", "sort": "first ligand exchange", "process": "Steps of this sort occur in a precursor's half-cycle of atomic layer deposition. These molecules and this surface are one of many combinations that were calculated for comparison, and need not be a working process.", "equation": "O–H* + Ti(OiPr)₄ → O–Ti(OiPr)₃* + iPrOH", "notation": "A star marks what is bound to the surface. OiPr is isopropoxo.", "surface": "hydroxylated monoclinic HfO₂(-111), with 2.3 terminal OH and 2.3 bridging OH per nm²", "molecules": ["Ti(OiPr)₄, tetraisopropoxotitanium (TTIP)", "iPrOH, isopropanol"], "series": [{"series": "on several surfaces: Ti(OiPr)₄ binds at X–H and loses OiPr as iPrOH", "what_changes": "the surface", "here": "hydroxylated monoclinic HfO₂(-111), with 2.3 terminal OH and 2.3 bridging OH per nm²"}, {"series": "on hydroxylated monoclinic HfO₂(-111), with 2.3 terminal OH and 2.3 bridging OH per nm²: M(OiPr)₄ binds at O–H and loses OiPr as iPrOH", "what_changes": "the central atom M", "here": "Ti"}, {"series": "on hydroxylated monoclinic HfO₂(-111), with 2.3 terminal OH and 2.3 bridging OH per nm²: TiL₄ binds at O–H and loses L as HL", "what_changes": "the ligand L", "here": "OiPr"}, {"series": "on hydroxylated monoclinic HfO₂(-111), with 2.3 terminal OH and 2.3 bridging OH per nm²: Ti(OiPr)₄ loses one OiPr after another, the first as it arrives from the gas", "what_changes": "the number of ligands already lost", "here": 0}], "method": {"slab": "The slab was cut from the bulk crystal, with 3 trilayers, of which the lowest is held. Water was split on it, at places that were sought with the learned potential PET-MAD and ranked in r²SCAN+rVV10. Its back has the same ending, which is held too. The cell has r²SCAN+rVV10's own lattice constants. A terminal OH can lean over to bridge two Hf at almost no change of energy, so an adsorbate can move it. On the like face of ZrO₂ every OH is bridging. For this record DFT relaxed all but the 45 held atoms of the slab's 126 (Hf₃₆H₁₂O₇₈), in a periodic cell of 11.87 by 12.09 Å at 114° (1.31 nm²) that is 30 Å high.", "dft": "Plane-wave PAW DFT in our DFT code, with a cutoff of 540 eV (around which the plane waves fade out), the Γ point alone, Gaussian smearing of 0.01 eV and a dipole correction. Each gas is one molecule in a box, at the same cutoff. Structures were converged on r²SCAN+rVV10's own forces, to 0.03 eV/Å unless a doubt says otherwise, by our optimiser, in which a learned potential only chooses the next point. Each energy is then a single point with a search for lower electronic states, magnetic ones included. The values in HSE06-D3(BJ), rev-vdW-DF2, RPBE and ωB97M-V are such single points on r²SCAN+rVV10's structures, and not those methods' own minima or saddles. RPBE has no dispersion term, so can put a state that dispersion binds, as it does a large adsorbed molecule, far too high.", "search": "Paths were searched with the potential PET-MAD (PET-MAD-S 1.6, learned from r²SCAN without spin), with D3(BJ) added. From 26 choices of reacting atoms it relaxed 270 poses with the bonds half made, tried to climb from 34 of them to saddles, and drove the bonds from 20 other starts, and found 26 paths, repeats included. The choices were of these sorts: at an OH bonded to one Hf, with that group's own hydrogen; at an OH bonded to two Hf, with that group's own hydrogen; at an OH bonded to two Hf, with the proton of a neighbour, an OH bonded to one Hf; at an OH bonded to one Hf, with the proton of a neighbour, an OH bonded to two Hf; at an O atom bonded to three Hf, with the proton of a neighbour, an OH bonded to two Hf; at an O atom bonded to three Hf, with the proton of a neighbour, an OH bonded to one Hf; at an OH bonded to one Hf, with that group's own hydrogen, from a start that also touches an O atom bonded to three Hf; at an OH bonded to two Hf, with that group's own hydrogen, from a start that also touches an OH bonded to one Hf; and 2 more. A second learned potential made 192 further searches for saddles and relaxed 200 poses of the adsorbed gas. 8 of the lowest paths were then tried in DFT. The record gives one that runs downhill from the gas if there is one, and otherwise the lowest, preferring those without side reactions. Each saddle has a negative curvature in DFT, and was followed down on both sides. A lower path, or another reaction altogether, may exist. Any barrier between the gas and the path's start wasn't searched for in DFT.", "zero_point_terms": "They are harmonic, from the vibrations of 13 atoms at and around the reacting bonds, with all the others held. Each is for r²SCAN+rVV10's own states, and needn't suit a method whose value is between others. None is given for a value whose free molecule isn't wholly among those atoms.", "warnings": "The optimiser's points go through the program's interface for dynamics, which can warn of a trajectory's energy whenever the search jumps to an unrelated structure. A real change of electronic state at a given structure shows against its single point, and is then listed as a doubt."}, "known_errors": ["This sort of step missed our check against measurements. Against 4 measured apparent activation energies, of silanes with silica's OH and of water with Al–CH₃, with zero-point terms added, r²SCAN+rVV10 was off by 0.27 eV on average (31% of their mean size), and too low in 2. On the same structures the error was 0.26 eV (30%) in HSE06-D3(BJ), 0.28 eV (33%) in rev-vdW-DF2, 0.48 eV (56%) in RPBE. Of 5 differences over 0.3 eV between those cases, r²SCAN+rVV10 had the right sign in 3, and was off by 0.45 eV (55%) on average. One reference was measured in supercritical CO₂, and one is our slope through two measured rates. No barrier of a metal precursor, or on a nitride, was checked. As a rough test of energies, one molecule's ligand exchanges in r²SCAN+rVV10 released this share of a whole cycle's measured heat, which includes the film's condensation: 72% for Al₂O₃.", "In 97 random steps of this kind, searched with one potential, a second search with twice the tries found a path more than 0.1 eV lower, or one with no barrier, in 16, where barriers averaged 0.9 eV. Three slower ones hadn't ended, and neither search can find a mechanism that wasn't among its routes.", "On our structures, mostly of non-metals, VASP's single points repeated 133 of r²SCAN+rVV10's barriers to 0.008 eV on average (1% of their mean size), and 159 reaction energies to 0.012 eV (1%). A finer k-mesh moved such values by under 0.01 eV on average (under 1%), and by 0.17 eV at most.", "Energies are electronic ones, extrapolated to no smearing, with no zero-point, thermal or entropy terms and no spin–orbit coupling. They hold for this slab and coverage, and the slab's size wasn't varied for this case."], "doubts": ["Some of these results are doubtful; see the notes after them."], "reacting_bonds": {"site_and_mechanism": "at an OH bonded to one Hf, with that group's own hydrogen, from a start that also touches an O atom bonded to three Hf", "bonds_to_form": ["H124–O131", "Ti127–O121"], "bonds_to_break": ["O121–H124"], "pairs_that_the_search_drew_together": ["Ti127–O109"], "bonds_free_to_break_or_stay": ["Ti127–O131"]}, "outcome": "One saddle was found on the path.", "values": [{"quantity": "barrier", "definition": "The energy of the saddle less that of the adsorbed complex. The path itself starts 0.12 eV above the latter, and no barrier between those two was calculated.", "eV": null}, {"quantity": "saddle's energy from the gas", "definition": "The energy of the saddle less that of the reactants apart. It's negative where the saddle lies below the gas's level.", "eV": {"r²SCAN+rVV10": -2.67, "HSE06-D3(BJ)": -2.73, "rev-vdW-DF2": -2.02, "RPBE": 1.11, "ωB97M-V": -2.72}, "agreement": "The slab's 4 methods with dispersion agree on the sign, and span 0.71 eV, or 27% of r²SCAN+rVV10's value. RPBE, without dispersion, has the opposite sign to r²SCAN+rVV10."}, {"quantity": "reverse barrier", "definition": "The energy of the saddle less that of the path's end.", "eV": {"r²SCAN+rVV10": 0.12, "HSE06-D3(BJ)": 0.14, "rev-vdW-DF2": 0.1, "RPBE": 0.17, "ωB97M-V": 0.22}, "agreement": "The slab's 4 methods with dispersion span 0.12 eV, or 100% of r²SCAN+rVV10's value.", "zero_point_term_to_add_eV": {"r²SCAN+rVV10": -0.12}}, {"quantity": "largest rise", "definition": "Each method's own largest rise from one state to a later one, between the reactants and the products, among the states that it calculated. In r²SCAN+rVV10 it's from the adsorbed complex to the saddle.", "eV": null}, {"quantity": "adsorption energy", "definition": "The energy of the adsorbed complex less that of the reactants apart. It's negative where the gas binds, before it reacts. Only places near the reacting sites were searched.", "eV": {"r²SCAN+rVV10": -3.39, "HSE06-D3(BJ)": -3.49, "rev-vdW-DF2": -2.73, "RPBE": 0.41, "ωB97M-V": -3.53}, "agreement": "The slab's 4 methods with dispersion agree on the sign, and span 0.80 eV, or 24% of r²SCAN+rVV10's value. RPBE, without dispersion, has the opposite sign to r²SCAN+rVV10."}, {"quantity": "reaction energy", "definition": "The energy of the products apart less that of the reactants apart. It's negative where the step releases energy. The surface after was relaxed from this path's end, and may not be in its lowest form.", "eV": {"r²SCAN+rVV10": -3.05, "HSE06-D3(BJ)": -3.24, "rev-vdW-DF2": -2.52, "RPBE": -0.64, "ωB97M-V": -3.21}, "agreement": "The slab's 4 methods with dispersion agree on the sign, and span 0.72 eV, or 24% of r²SCAN+rVV10's value. RPBE, without dispersion, has the same sign as r²SCAN+rVV10."}, {"quantity": "reaction energy before anything leaves", "definition": "The energy of the path's end less that of the reactants apart.", "eV": {"r²SCAN+rVV10": -2.79, "HSE06-D3(BJ)": -2.87, "rev-vdW-DF2": -2.11, "RPBE": 0.94, "ωB97M-V": -2.94}, "agreement": "The slab's 4 methods with dispersion agree on the sign, and span 0.83 eV, or 30% of r²SCAN+rVV10's value. RPBE, without dispersion, has the opposite sign to r²SCAN+rVV10."}, {"quantity": "desorption energy of what leaves", "definition": "The energy of the products apart less that of the path's end. It includes the surface's relaxation afterwards, and no barrier to it was searched for.", "eV": {"r²SCAN+rVV10": -0.26, "HSE06-D3(BJ)": -0.37, "rev-vdW-DF2": -0.41, "RPBE": -1.58, "ωB97M-V": -0.27}, "agreement": "The slab's 4 methods with dispersion agree on the sign, and span 0.15 eV, or 58% of r²SCAN+rVV10's value. RPBE, without dispersion, has the same sign as r²SCAN+rVV10."}], "notes": ["A separate search over sites and conformers found no product of this equation alone that lies more than 0.05 eV below this path's.", "No rate is given, since the barrier or the vibrations that were calculated don't support one."], "states": {"about": "All of these are r²SCAN+rVV10's, unless a key names another method. An atom's number is its place in the cell, and a bonded neighbour is any atom within about 1.3 times the sum of the covalent radii, which at a saddle can be a mere contact. Energies count from the surface before the step, with any arriving gas far away. An imaginary wavenumber is from DFT's curvature along a direction that the optimiser's model gave, so its size is a lower limit. Stiff vibrations are the harmonic ones above 1300 cm⁻¹, of the atoms around the reacting bonds alone. A slab's gap and edges are those of the whole thin slab at its k-points, surface states and underside included, so they aren't the material's own. Where a molecule has no bound empty level, its LUMO is a state of its box. The dipole is the whole cell's, and is positive where its positive end is on top.", "in_order": [{"state": "the surface before the step", "is": "a minimum", "lengths_Å": {"O121–H124": 0.96}, "stiff_vibrations_per_cm": [3843], "bonded_neighbours_Å": {"O109": "Hf107 2.16, Hf100 2.16, Hf97 2.19", "O121": "H124 0.96, Hf97 2.03", "H124": "O121 0.96"}, "bader_charges_e": {"O109": -1.38, "O121": -1.25, "H124": 0.57}, "gap_eV": {"r²SCAN+rVV10": 4.86, "HSE06-D3(BJ)": 5.98}, "band_edges_from_the_vacuum_eV": {"r²SCAN+rVV10": {"highest_filled": -7.01, "lowest_empty": -2.15}, "HSE06-D3(BJ)": {"highest_filled": -7.74, "lowest_empty": -1.76}}, "dipole_e_Å": 0.01}, {"state": "the arriving gas", "is": "a molecule of TiC₁₂H₂₈O₄", "lengths_Å": {"Ti127–O131": 1.8}, "stiff_vibrations_per_cm": [1303, 1345, 2964], "bonded_neighbours_Å": {"Ti127": "O131 1.80, O142 1.80, O153 1.81, O164 1.81", "O131": "C129 1.41, Ti127 1.80"}, "bader_charges_e": {"Ti127": 2.26, "O131": -1.18}, "homo_lumo_gap_eV": {"r²SCAN+rVV10": 4.69, "HSE06-D3(BJ)": 5.96}}, {"state": "the adsorbed complex", "is": "a minimum off the path, the lowest that was found with the gas whole, which may lie at another site", "energy_eV": -3.39, "lengths_Å": {"Ti127–O131": 1.78, "O142–Hf108": 2.14, "Ti127–O110": 2.03}, "stiff_vibrations_per_cm": [1352, 3005, 3819], "bonded_neighbours_Å": {"Hf108": "O95 2.01, O82 2.11, O87 2.12, O142 2.14, O113 2.18, O115 2.21, O110 2.26", "O110": "Ti127 2.03, Hf102 2.23, Hf108 2.26, Hf99 2.36", "Ti127": "O131 1.78, O153 1.81, O164 1.97, O142 2.02, O110 2.03", "O131": "C129 1.41, Ti127 1.78", "O142": "C140 1.44, Ti127 2.02, Hf108 2.14"}, "bader_charges_e": {"Hf108": 2.74, "O110": -1.36, "Ti127": 2.31, "O131": -1.12, "O142": -1.22, "sum over the atoms from the gas": 0.01}, "gap_eV": {"r²SCAN+rVV10": 3.84, "HSE06-D3(BJ)": 5.13}, "dipole_e_Å": 0.7, "other_bonds_since_the_reactants": "Hf102–O164, Hf108–O142 and O110–Ti127 formed"}, {"state": "the path's start", "is": "a minimum", "energy_eV": -3.27, "lengths_Å": {"H124–O131": 2.61, "Ti127–O121": 2.17, "O121–H124": 0.96, "Ti127–O109": 2.12, "Ti127–O131": 1.81}, "other_bonds_since_the_reactants": "Hf100–O142 and Hf107–O164 formed"}, {"state": "the saddle", "is": "a saddle", "energy_eV": -2.67, "lengths_Å": {"H124–O131": 1.13, "Ti127–O121": 2.1, "O121–H124": 1.28, "Ti127–O109": 1.96, "Ti127–O131": 2.05}, "angles_deg": {"O121–H124–O131": 140, "Ti127–O131–H124": 79, "H124–O121–Ti127": 75, "O131–Ti127–O121": 66}, "imaginary_wavenumber_per_cm": 619, "stiff_vibrations_per_cm": [1321, 1363, 1916, 2996], "bonded_neighbours_Å": {"O109": "Ti127 1.96, Hf100 2.20, Hf107 2.25, Hf97 2.36", "O121": "Hf97 2.00, Ti127 2.10", "H124": "O131 1.13, Ti127 2.14", "Ti127": "O153 1.80, O142 1.96, O109 1.96, O131 2.05, O164 2.06, O121 2.10, H124 2.14", "O131": "H124 1.13, C129 1.43, Ti127 2.05"}, "bader_charges_e": {"O109": -1.31, "O121": -1.3, "H124": 0.64, "Ti127": 2.33, "O131": -1.22}, "gap_eV": {"r²SCAN+rVV10": 3.44, "HSE06-D3(BJ)": 4.75}, "dipole_e_Å": 0.71, "other_bonds_since_the_reactants": "Hf100–O142 and Hf107–O164 formed"}, {"state": "the path's end", "is": "a minimum", "energy_eV": -2.79, "lengths_Å": {"H124–O131": 0.98, "Ti127–O121": 1.91, "O121–H124": 1.79, "Ti127–O109": 1.94, "Ti127–O131": 2.32}, "stiff_vibrations_per_cm": [1340, 1382, 2997, 3539], "bonded_neighbours_Å": {"O109": "Ti127 1.94, Hf100 2.19, Hf107 2.26, Hf97 2.34", "O121": "Ti127 1.91, Hf97 2.02", "H124": "O131 0.98", "Ti127": "O153 1.85, O121 1.91, O109 1.94, O142 1.96, O164 2.06, O131 2.32", "O131": "H124 0.98, C129 1.44, Ti127 2.32"}, "bader_charges_e": {"O109": -1.31, "O121": -1.25, "H124": 0.61, "Ti127": 2.33, "O131": -1.18}, "gap_eV": {"r²SCAN+rVV10": 3.35, "HSE06-D3(BJ)": 4.66}, "dipole_e_Å": 0.64, "other_bonds_since_the_reactants": "Hf100–O142 and Hf107–O164 formed"}, {"state": "the surface after the step", "is": "a minimum", "lengths_Å": {"Ti127–O121": 1.77, "Ti127–O109": 2.07}, "bonded_neighbours_Å": {"O109": "Ti127 2.07, Hf100 2.19, Hf107 2.21, Hf97 2.22", "O121": "Ti127 1.77, Hf97 2.07", "Ti127": "O121 1.77, O153 1.80, O142 1.94, O164 1.96, O109 2.07"}, "bader_charges_e": {"O109": -1.36, "O121": -1.17, "Ti127": 2.28}, "gap_eV": {"r²SCAN+rVV10": 4.17, "HSE06-D3(BJ)": 5.46}, "band_edges_from_the_vacuum_eV": {"r²SCAN+rVV10": {"highest_filled": -6.25, "lowest_empty": -2.08}, "HSE06-D3(BJ)": {"highest_filled": -7.02, "lowest_empty": -1.56}}, "dipole_e_Å": 0.57, "other_bonds_since_the_reactants": "Hf100–O142 and Hf107–O164 formed"}, {"state": "the leaving gas", "is": "a molecule of C₃H₈O", "lengths_Å": {"H124–O131": 0.96}, "stiff_vibrations_per_cm": [1341, 1390, 2951, 3811], "bonded_neighbours_Å": {"H124": "O131 0.96", "O131": "H124 0.96, C129 1.43"}, "bader_charges_e": {"H124": 0.55, "O131": -1.11}, "homo_lumo_gap_eV": {"r²SCAN+rVV10": 6.31, "HSE06-D3(BJ)": 6.9}}]}, "structures": {"about": "Positions in Å of the reacting groups and the atoms that hold them, with the vacuum along +z. The slab is periodic in its plane, so two bonded atoms may be printed a cell apart. The minima and saddles are r²SCAN+rVV10's.", "the path's start": "Hf97 -3.59 9.32 14.78; Hf100 -1.11 6.83 14.98; Hf107 -0.62 10.93 15.22; O109 -1.50 8.90 15.55; O121 -3.62 8.85 16.83; H124 -4.34 9.04 17.42; Ti127 -1.61 8.80 17.67; C128 -4.85 8.28 19.79; C129 -3.45 8.62 20.28; C130 -2.98 7.68 21.39; O131 -2.51 8.64 19.23; H132 -5.25 9.07 19.16; H133 -4.86 7.34 19.23; H134 -5.53 8.18 20.64; H135 -3.48 9.63 20.70; H136 -2.99 6.64 21.07; H137 -1.96 7.94 21.69; H138 -3.63 7.78 22.26; C139 -0.28 5.97 19.14; C140 -1.25 5.75 18.00; C141 -2.62 5.33 18.48; O142 -1.34 6.90 17.14; H143 0.69 6.26 18.74; H144 -0.64 6.75 19.81; H145 -0.16 5.04 19.70; H146 -0.82 4.95 17.38; H147 -3.29 5.10 17.66; H148 -2.54 4.45 19.13; H149 -3.06 6.13 19.07; C150 2.37 8.61 18.78; C151 1.12 9.45 19.05; C152 0.80 9.53 20.53; O153 0.03 8.91 18.36; H154 3.25 9.11 19.21; H155 2.28 7.63 19.24; H156 2.52 8.50 17.71; H157 1.30 10.46 18.65; H158 0.65 8.53 20.94; H159 -0.10 10.12 20.70; H160 1.63 10.00 21.07; C161 -0.51 12.67 18.44; C162 -1.79 11.97 18.04; C163 -2.61 11.61 19.26; O164 -1.52 10.82 17.20; H165 -0.74 13.64 18.88; H166 0.16 12.83 17.59; H167 0.05 12.09 19.17; H168 -2.39 12.65 17.44; H169 -2.88 12.53 19.79; H170 -3.54 11.11 18.97; H171 -2.06 10.97 19.95", "the saddle": "Hf97 -3.64 9.30 14.86; Hf100 -1.10 6.80 14.95; Hf107 -0.62 10.94 15.19; O109 -1.43 8.88 15.57; O121 -3.67 8.81 16.79; H124 -3.77 8.62 18.05; Ti127 -1.70 8.79 17.51; C128 -4.98 7.75 20.30; C129 -3.67 8.53 20.28; C130 -2.66 8.04 21.29; O131 -3.12 8.46 18.96; H132 -5.67 8.14 19.55; H133 -4.80 6.69 20.10; H134 -5.45 7.84 21.28; H135 -3.90 9.59 20.49; H136 -2.47 6.98 21.17; H137 -1.72 8.58 21.18; H138 -3.04 8.21 22.30; C139 -0.14 5.96 19.10; C140 -1.15 5.75 17.99; C141 -2.50 5.30 18.52; O142 -1.28 6.92 17.15; H143 0.82 6.24 18.67; H144 -0.47 6.73 19.80; H145 -0.02 5.02 19.64; H146 -0.74 4.97 17.34; H147 -3.24 5.22 17.72; H148 -2.39 4.32 19.00; H149 -2.87 6.00 19.26; C150 2.04 8.70 18.82; C151 0.84 9.59 19.14; C152 0.75 9.89 20.63; O153 -0.36 8.98 18.70; H154 2.96 9.28 18.94; H155 2.08 7.85 19.50; H156 1.98 8.35 17.79; H157 0.95 10.52 18.58; H158 0.66 8.96 21.20; H159 -0.10 10.53 20.86; H160 1.66 10.40 20.96; C161 -0.65 12.72 18.41; C162 -1.88 11.93 18.00; C163 -2.69 11.49 19.20; O164 -1.54 10.81 17.14; H165 -0.96 13.70 18.77; H166 0.05 12.86 17.58; H167 -0.10 12.23 19.21; H168 -2.52 12.58 17.40; H169 -2.95 12.37 19.79; H170 -3.62 11.02 18.88; H171 -2.13 10.80 19.83", "the path's end": "Hf97 -3.63 9.31 14.87; Hf100 -1.09 6.80 14.94; Hf107 -0.61 10.95 15.18; O109 -1.43 8.88 15.55; O121 -3.63 8.86 16.83; H124 -4.02 8.41 18.52; Ti127 -1.83 8.78 17.45; C128 -5.03 7.62 20.72; C129 -3.73 8.38 20.52; C130 -2.62 7.91 21.43; O131 -3.30 8.20 19.15; H132 -5.81 7.98 20.04; H133 -4.89 6.55 20.55; H134 -5.39 7.76 21.74; H135 -3.91 9.45 20.68; H136 -2.47 6.83 21.32; H137 -1.69 8.41 21.18; H138 -2.88 8.12 22.46; C139 -0.20 5.93 19.10; C140 -1.18 5.73 17.97; C141 -2.53 5.24 18.47; O142 -1.31 6.92 17.14; H143 0.78 6.15 18.70; H144 -0.52 6.74 19.77; H145 -0.14 5.00 19.67; H146 -0.75 4.98 17.31; H147 -3.28 5.24 17.68; H148 -2.42 4.22 18.84; H149 -2.89 5.86 19.29; C150 1.71 8.71 18.81; C151 0.54 9.62 19.16; C152 0.60 10.04 20.62; O153 -0.71 9.00 18.90; H154 2.63 9.29 18.78; H155 1.83 7.92 19.55; H156 1.57 8.26 17.83; H157 0.61 10.51 18.52; H158 0.58 9.15 21.27; H159 -0.24 10.68 20.89; H160 1.53 10.58 20.82; C161 -0.84 12.74 18.43; C162 -2.00 11.88 17.97; C163 -2.84 11.37 19.12; O164 -1.54 10.79 17.12; H165 -1.23 13.71 18.77; H166 -0.11 12.92 17.64; H167 -0.30 12.29 19.27; H168 -2.65 12.49 17.34; H169 -3.20 12.24 19.69; H170 -3.70 10.83 18.76; H171 -2.26 10.73 19.79"}, "notes_on_the_results": {"doubts": ["The products apart lie below the path's end, so the surface or the molecule has rearranged, and the desorption energy is no plain binding energy."]}, "run_times": ["search for the step's paths with the learned potential PET-MAD and D3(BJ) (171 atoms): 15,422 s on 16 vCPUs (AMD EPYC).", "first guesses at the step's saddles with the learned potential PET-MAD and D3(BJ) (171 atoms): 1,038 s on 16 vCPUs (AMD EPYC).", "searches for saddles and their ends with a learned potential, and not DFT, 3 runs (171 atoms): 22 to 225 s each on one shared H100.", "turning groups about their bonds, with no energies: 4 s on 4 vCPUs (AMD EPYC).", "relaxations with a learned potential, and not DFT, 2 runs (159 to 171 atoms): 77 to 95 s each on one shared H100.", "checks of the proposed structures with the learned potential PET-MAD and D3(BJ), 2 runs (171 atoms): 89 to 835 s each on 8 vCPUs (AMD EPYC, Intel Xeon).", "r²SCAN+rVV10 relaxation in our DFT code, with the learned potential PET-MAD choosing the steps, 10 runs (126 to 171 atoms): 46 to 806 s each on 16 vCPUs (AMD EPYC, AMD EPYC 9755, Intel Xeon).", "r²SCAN+rVV10 single point in our DFT code, with a search for lower electronic states, 13 runs (126 to 171 atoms): 105 to 442 s each on 16 vCPUs (AMD EPYC, AMD EPYC 9755, Intel Xeon).", "r²SCAN+rVV10 relaxation of a molecule in our DFT code, with the learned potential PET-MAD choosing the steps (45 atoms): 53 s on 16 vCPUs (AMD EPYC).", "r²SCAN+rVV10 single point of a molecule in our DFT code, with a search for lower electronic states (45 atoms): 74 s on 16 vCPUs (AMD EPYC).", "r²SCAN+rVV10 search for saddles and their ends in our DFT code, with the learned potential PET-MAD choosing the steps (171 atoms): 2,175 s on 16 vCPUs (Intel Xeon).", "search for the lowest product with the learned potential PET-MAD and D3(BJ) (171 atoms): 989 s on 16 vCPUs (AMD EPYC).", "r²SCAN+rVV10 relaxation of a molecule in our DFT code, with the learned potential PET-MAD choosing the steps, 2 runs (12 atoms): 36 to 56 s each on 8 vCPUs (AMD EPYC 9755).", "r²SCAN+rVV10 single point of a molecule in our DFT code, with a search for lower electronic states, 2 runs (12 atoms): 45 to 51 s each on 8 vCPUs (AMD EPYC 9755, Intel Xeon).", "rev-vdW-DF2 single point of a molecule in our DFT code, with a search for lower electronic states (45 atoms): 37 s on 16 vCPUs (AMD EPYC).", "RPBE single point of a molecule in our DFT code, with a search for lower electronic states (45 atoms): 30 s on 16 vCPUs (AMD EPYC).", "HSE06-D3(BJ) single point of a molecule in our DFT code, with a search for lower electronic states (45 atoms): 26 s on one H200.", "ωB97M-V single point of a molecule in our DFT code, with a search for lower electronic states (45 atoms): 27 s on one H200.", "rev-vdW-DF2 single point of a molecule in our DFT code, with a search for lower electronic states (12 atoms): 27 s on 8 vCPUs (AMD EPYC 9755).", "RPBE single point of a molecule in our DFT code, with a search for lower electronic states (12 atoms): 16 s on 8 vCPUs (AMD EPYC 9755).", "HSE06-D3(BJ) single point of a molecule in our DFT code, with a search for lower electronic states (12 atoms): 47 s on 8 vCPUs (AMD EPYC 9755).", "ωB97M-V single point of a molecule in our DFT code, with a search for lower electronic states (12 atoms): 118 s on 8 vCPUs (AMD EPYC 9755).", "rev-vdW-DF2 single point in our DFT code, with a search for lower electronic states (126 atoms): 72 s on 16 vCPUs (AMD EPYC).", "RPBE single point in our DFT code, with a search for lower electronic states (126 atoms): 60 s on 16 vCPUs (AMD EPYC).", "HSE06-D3(BJ) single point in our DFT code, with a search for lower electronic states (126 atoms): 18 s on one H200.", "ωB97M-V single point in our DFT code, with a search for lower electronic states (126 atoms): 56 s on one H200.", "rev-vdW-DF2 single points on 4 structures in our DFT code, with a search for lower electronic states (171 atoms): 283 s on 16 vCPUs (AMD EPYC).", "RPBE single points on 4 structures in our DFT code, with a search for lower electronic states (171 atoms): 228 s on 16 vCPUs (AMD EPYC).", "HSE06-D3(BJ) single points on 4 structures in our DFT code, with a search for lower electronic states (171 atoms): 2,789 s on 16 vCPUs (AMD EPYC).", "ωB97M-V single points on 4 structures in our DFT code, with a search for lower electronic states (171 atoms): 12,183 s on 16 vCPUs (Intel Xeon).", "r²SCAN+rVV10 force constants by finite differences in our DFT code, 6 runs (45 to 171 atoms): 440 to 3,928 s each on 16 vCPUs (AMD EPYC, Intel Xeon).", "r²SCAN+rVV10 force constants by finite differences in our DFT code (12 atoms): 142 s on 8 vCPUs (AMD EPYC 9755)."]}